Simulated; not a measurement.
{"formula": "Sc3Zn4Ga4", "space_group": "Immm", "property": "relaxed structure and formation energy", "method": {"name": "r²SCAN", "program": "dft", "known_error": "On alloys and other crystals with few anions or none in our tests, it missed measured formation enthalpies by 0.05 eV per atom and volumes by 1.5% on average. Its competing phases and elements may have used any of our builds. Put on one zero, their energies agreed within 0.13 meV per atom in nine of ten, but about one magnetic run in fifty ended in another state."}, "notes": ["A learned potential took the relaxation's first steps, and DFT finished it. No distortion of lower symmetry was looked for, except any that an order of spins or orbitals brings, so the crystal may be unstable against one.", "The hull is built from a list of measured and predicted phases of these elements, in the same method. Most of those were relaxed by a learned potential and then loosely by DFT, which in a few left the potential's cell as it was.", "In our tests the cohesive energies of 22 transition metals missed by 0.4 eV per atom on average, and a compound carries its elements' errors in proportion.", "The states at the Fermi level are averaged over about 0.1 eV.", "A label such as Sc1 counts that element's sites, in the structure's order.", "The formation energy is relative to hcp Sc (ferromagnetic in r²SCAN, unlike the real metal; the moments lower that metal by about 40 meV per Sc atom), hcp Zn and α-Ga.", "Our list of phases has no other structure of this formula, so none was compared."], "structure": {"cell": {"a": 3.32, "b": 4.262, "c": 26.304}, "sites": [["Sc", "2a", 0, 0, 0], ["Sc", "4j", 0.5, 0, 0.3589], ["Zn", "4i", 0, 0, 0.2608], ["Zn", "4j", 0.5, 0, 0.0927], ["Ga", "4i", 0, 0, 0.4525], ["Ga", "4j", 0.5, 0, 0.1847]], "relaxed_in": "r²SCAN", "before_relaxation": {"source": "a calculated one from the Alexandria database", "space_group": "Immm", "cell": {"a": 3.316, "b": 4.319, "c": 26.652}, "sites": [["Sc", "2a", 0, 0, 0], ["Sc", "4j", 0.5, 0, 0.3589], ["Zn", "4i", 0, 0, 0.2617], ["Zn", "4j", 0.5, 0, 0.0924], ["Ga", "4i", 0, 0, 0.4525], ["Ga", "4j", 0.5, 0, 0.1842]]}}, "values": {"formation_energy_eV_per_atom": -0.469, "energy_above_hull_meV_per_atom": 54, "cohesive_energy_eV_per_atom": 3.14, "band_gap_eV": 0.0, "states_at_fermi_level_per_eV_per_atom": 0.45, "unenhanced_sommerfeld_coefficient_mJ_per_K2_per_mol_of_atoms": 1.06, "density_g_per_cm3": 6.03, "volume_Å3_per_atom": 16.92, "magnetic_order": "none", "dimensions_of_bonding": 3, "is_polar": false, "nearest_neighbours_Å": {"Zn–Ga": 2.42, "Sc–Ga": 2.93, "Sc–Zn": 2.95}, "neighbours": {"Sc1": "4 Zn at 2.95 Å, 8 Ga at 2.98 Å and 2 Sc at 3.32 Å", "Sc2": "6 Ga (4 at 2.93 and 2 at 2.97 Å), 6 Zn (4 at 2.99 and 2 at 3.07 Å) and 2 Sc at 3.32 Å", "Zn1": "4 Ga (2 at 2.57 and 2 at 2.60 Å), 4 Zn at 2.76 Å and 2 Sc at 3.07 Å", "Zn2": "3 Ga (1 at 2.42 and 2 at 2.44 Å) and 6 Sc (2 at 2.95 and 4 at 2.99 Å)", "Ga1": "2 Zn at 2.44 Å, 1 Ga at 2.50 Å and 6 Sc (2 at 2.97 and 4 at 2.98 Å)", "Ga2": "5 Zn (1 at 2.42, 2 at 2.57 and 2 at 2.60 Å) and 4 Sc at 2.93 Å"}, "lowest_mixture_of_other_formulas": [{"formula": "ScZnGa", "space_group": "P6_3mc", "share_of_atoms": 0.552, "formation_energy_eV_per_atom": -0.617, "structure_is_from": "our own calculations"}, {"formula": "Sc2ZnGa5", "space_group": "Pbam", "share_of_atoms": 0.287, "formation_energy_eV_per_atom": -0.519, "structure_is_from": "Alexandria"}, {"formula": "Sc2Zn17", "space_group": "R-3m", "share_of_atoms": 0.161, "formation_energy_eV_per_atom": -0.212, "structure_is_by_analogy": true}], "energy_above_that_mixture_meV_per_atom": 54}, "notes_on_the_results": {"notes": ["No lower state came from starting with parallel or opposed spins."]}, "run_times": {"relaxation_and_ground_state": ["The learned potential PET-MAD, first guess at the structure, which DFT may not use (11 atoms): 16 s on 4 vCPUs (AMD EPYC).", "r²SCAN single point, 11 runs (11 atoms): from 11 s (192 k-points, light settings) to 47 s (192 k-points, spin-polarised, light settings) on 4 vCPUs (AMD EPYC), summing to 3.9 min.", "r²SCAN single point, 4 runs (22 atoms, spin-polarised, light settings): from 18 s (162 k-points) to 34 s (196 k-points) on 16 vCPUs (AMD EPYC), summing to 96 s.", "r²SCAN relaxation (11 atoms, 240 k-points, 5 steps): 12 s on 16 vCPUs (AMD EPYC).", "r²SCAN single point with band energies (11 atoms, 288 k-points, bands at 206 k-points): 14 s on 16 vCPUs (AMD EPYC).", "Together these used 49 vCPU-minutes."]}}